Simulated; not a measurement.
{"formula": "PbSe", "space_group": "Fm-3m", "property": "a dopant's or impurity's charge states, levels and formation energy", "of": {"defect": "C on Pb's site"}, "series": ["Guests on Pb's site in PbSe (Fm-3m)", "C on Pb's site in different crystals"], "results": {"r²SCAN+rVV10": {"method": {"name": "r²SCAN+rVV10 supercell at one k-point, searched from several starting structures in PBEsol, corrected for its size, and set against HSE06's band edges, with the energies of the states that are stable or nearly so from a larger supercell of 128 atoms at four k-points", "program": "VASP 6.6.1 for the supercells and the alignment of the band edges, and our DFT code for the host's permittivities, gap in HSE06 and competing phases, with our own scripts for the search, the relaxations and the size correction", "known_error": "As it's run here, against 16 measured levels of s and p elements on a site (12 in Si or Ge), this method was 0.09 eV off on average, or 7% of the gap (34% at worst), where guessing mid-gap is 31% off. That passed our mark. It gave no value for 2 more. For impurities of all sorts it missed our pass mark in Ge, since it lacked over a fifth of the levels and it often mistook the change from one guest to another: 29 levels were 24% of the gap off on average, and mostly too high. The tests of the method as it's run here weren't blind: the calculation, and our rules for which values count, were refined after results on those cases had been seen, though nothing was fitted to them. Formation energies were checked only for 8 interstitial 3d metals in Si, and were 0.43 eV (16%) from measured ones on average, and mostly too low.", "formation_energies": "They are VASP's, all shifted by under 0.01 eV, which is our DFT code's difference from it on single points at a charge of +2, each with its own elements. That is because VASP's PAW files here are lighter."}, "values": {"host_band_gap_in_HSE06_eV": 0.72, "stable_charges": [2, 1, 0], "further_charges_may_be_stable": true, "transition_levels": [{"charges": "+2/+1", "above_valence_band_eV": 0.53, "below_conduction_band_eV": 0.19}, {"charges": "+1/0", "above_valence_band_eV": null, "below_conduction_band_eV": null}], "formation_energy_with_fermi_level_at_valence_band_top_eV": {"+2": 3.44, "+1": 3.96, "0": null}, "formation_energy_with_fermi_level_in_mid_gap_eV": 4.16, "growth_for_these_energies": {"favours_the_defect": "most", "chemical_potentials_from_elements_at_0_K_eV": {"C": 0.0, "Pb": -1.33}, "in_equilibrium_with": ["elemental C", "elemental Se"]}, "unpaired_electrons": {"+2": 0, "+1": 1}}, "bader_charges": {"method": "Bader's partition of r²SCAN+rVV10's density in our DFT code, on VASP's structures and spins, in units of e. They are usually much smaller than formal charges.", "by_the_cell's_charge": {"+2": {"guest": -0.59, "atom_that_it_replaces": 0.96, "nearest_neighbours": [{"element": "Se", "count": 3, "mean_charge": -0.18, "in_the_perfect_crystal": -0.96}]}, "+1": {"guest": -0.58, "atom_that_it_replaces": 0.96, "nearest_neighbours": [{"element": "Se", "count": 3, "mean_charge": -0.3, "in_the_perfect_crystal": -0.96}]}}}, "second_code": {"method": "Our DFT code repeated the stable states in r²SCAN+rVV10 as single points on VASP's structures and spins, with its own PAW files and its own energies of the elements. It then searched each for a lower electronic state, with the spin free and the atoms held. The structures, the band edges, any change in a larger supercell and any hydrogen-like estimate are taken from the first calculation, so those aren't checked.", "levels_above_valence_band": {"(+2/+1)": {"VASP_eV": 0.53, "dft_eV": 0.54, "difference_as_percent_of_the_gap": 1.5}}, "formation_energy_from_the_elements_in_mid_gap": {"VASP_eV": 5.49, "dft_eV": 5.49, "difference_as_percent": -0.1}, "search_by_charge": {"+2": "It found no state more than 0.05 eV lower.", "+1": "It found no state more than 0.05 eV lower."}}, "g0w0": {"method": "Our DFT code ran G₀W₀ from r²SCAN, without spin–orbit coupling, on the host's own cell, with a k-mesh of 4×4×4, and on the defect's closed shells, with the supercell's 54 sites and one k-point. A closed shell's quasiparticle gives the level with the atoms held, and our own code corrects that for the cell's size, taking its charge as a point. VASP's energy of the relaxation that follows is added where an electron leaves, and subtracted where one arrives. A level that takes several electrons at once is the mean of its steps. These levels weren't converged in the cell's size or checked against measurements, and a d or f level can depend strongly on the functional from which G₀W₀ starts.", "host's_gap_eV": 0.86, "levels": {"(+2/+1)": {"r²SCAN+rVV10's_level_as_percent_of_HSE06's_gap": 73, "G₀W₀'s_level_above_its_valence_band_eV": 0.73, "as_percent_of_its_gap": 84, "steps": [{"from_charge": 2, "to_charge": 1, "G₀W₀'s_level_with_the_atoms_held_eV": 0.93, "r²SCAN+rVV10's_relaxation_energy_eV": 0.23, "change_in_a_larger_supercell_eV": 0.03}]}}}}, "HSE06": {"method": {"name": "HSE06 supercell at one k-point, with the atoms relaxed from where r²SCAN+rVV10 left them after a search in PBEsol, and corrected for its size, with r²SCAN+rVV10's changes of energy in a larger supercell of 128 atoms at four k-points", "program": "Our DFT code, after the semilocal runs in VASP 6.6.1, with our own scripts for the search, the relaxations and the size correction", "known_error": "As it's run here, against 18 measured levels of s and p elements on a site (13 in Si or Ge), this method was 0.08 eV off on average, or 9% of the gap (36% at worst), and mostly too high, where guessing mid-gap is 32% off. That passed our mark. For impurities of all sorts it missed our pass mark in Ge, since it lacked over a fifth of the levels and it often mistook the change from one guest to another: 30 levels were 24% of the gap off on average, and mostly too high. The tests of the method as it's run here weren't blind: the calculation, and our rules for which values count, were refined after results on those cases had been seen, though nothing was fitted to them."}, "values": {"host_band_gap_eV": 0.72, "stable_charges": [2, 1, 0], "further_charges_may_be_stable": true, "transition_levels": [{"charges": "+2/+1", "above_valence_band_eV": 0.58, "below_conduction_band_eV": 0.14}, {"charges": "+1/0", "above_valence_band_eV": null, "below_conduction_band_eV": null}]}}, "DD-RSH-CAM": {"method": {"name": "DD-RSH-CAM supercell at one k-point, with the atoms relaxed from where r²SCAN+rVV10 left them after a search in PBEsol, and corrected for its size, with r²SCAN+rVV10's changes of energy in a larger supercell of 128 atoms at four k-points", "program": "Our DFT code, after the semilocal runs in VASP 6.6.1, with our own scripts for the search, the relaxations and the size correction", "known_error": "As it's run here, against 16 measured levels of s and p elements on a site (13 in Si or Ge), this method was 0.10 eV off on average, or 10% of the gap (42% at worst), and mostly too high, where guessing mid-gap is 31% off. That passed our mark. It gave no value for 2 more. For impurities of all sorts it missed our pass mark in Ge, since it lacked over a fifth of the levels and it often mistook the change from one guest to another: 30 levels were 23% of the gap off on average, and mostly too high. The tests of the method as it's run here weren't blind: the calculation, and our rules for which values count, were refined after results on those cases had been seen, though nothing was fitted to them."}, "values": {"host_band_gap_eV": 0.54, "stable_charges": [2, 1, 0], "further_charges_may_be_stable": true, "transition_levels": [{"charges": "+2/+1", "above_valence_band_eV": 0.43, "below_conduction_band_eV": 0.1}, {"charges": "+1/0", "above_valence_band_eV": null, "below_conduction_band_eV": null}]}}}, "formation_energy_from_the_elements_in_mid_gap": {"about": "The guest comes from its element at 0 K, and any atom that it replaces returns to its own, so no compound limits their chemical potentials. The Fermi level is in the middle of HSE06's gap, and each method has its own lowest charge there. The elements have r²SCAN's structures and magnetic orders in each method, but for weak moments and moves worth under 0.05 eV, and any change that r²SCAN found in a larger supercell is added in each. Unless it's noted otherwise, the r²SCAN and rev-vdW-DF2 values are VASP's, shifted by our DFT code's difference from it on single points in r²SCAN. The HSE06 value comes from the same code and supercells as its levels, with no dispersion forces. The rev-vdW-DF2 value comes from single points in VASP on r²SCAN's structures and spins, at each charge within 0.5 eV of the lowest in r²SCAN. HSE06's and rev-vdW-DF2's formation energies haven't been checked against measurements.", "r²SCAN+rVV10": {"program": "VASP, shifted towards our DFT code", "charge": 2, "energy_eV": 5.49}, "HSE06": {"program": "our DFT code", "charge": 2, "energy_eV": 5.15, "by_charge_with_fermi_level_at_valence_band_top_eV": {"+2": 4.43, "+1": 5.02}}, "rev-vdW-DF2": {"program": "VASP, shifted towards our DFT code", "charge": 2, "energy_eV": 5.28}, "agreement": {"on_the_sign": "they agree", "spread_eV": 0.34, "spread_as_percent_of_the_mean_size": 6}}, "explaining_quantities": {"about": "These are for the first supercell, and the charges that came out stable, except those whose energy is only an estimate. Each functional relaxes from the last one's structure, and stops once it's predicted to gain under 8 meV more (16 in r²SCAN, after its first step), so distances may be a few hundredths of an Å off its own minimum, or still the last one's. One k-point can split bonds that should be equal, by as much as 6% for a soft centre in a narrow gap, and so a splitting of that size doesn't show a real distortion. A guest's move off its site may be false too. Orbitals are Kohn–Sham ones at the supercell's one k-point, which misses the band edges, and count from that functional's own valence-band top with no correction for the cell's charge, so they aren't transition levels. The nearest atoms needn't all be bonded.", "host_band_edges_on_r²SCAN+rVV10's_structure_with_the_mean_potentials_aligned": {"r²SCAN+rVV10": {"valence_band_top_eV": 0.0, "conduction_band_bottom_eV": 0.57}, "HSE06": {"valence_band_top_eV": -0.12, "conduction_band_bottom_eV": 0.61}}, "host_static_permittivity_in_r²SCAN_principal_values": [215.4, 215.4, 215.4], "r²SCAN+rVV10": {"moments_and_shares": "within VASP's atomic spheres", "nearest_atoms_of_the_replaced_atom_Å": {"Se": [3.07, 3.07, 3.07, 3.07, 3.07, 3.07]}, "by_charge": {"+2": {"nearest_atoms_Å": {"Se": [1.86, 1.87, 1.88], "Pb": [3.45, 3.45, 3.51]}, "guest_off_its_site_Å": 1.43, "largest_move_of_a_host_atom_Å": 0.71, "the_cell's_moment_μB": 0, "highest_filled_orbital": {"eV": -0.41, "percent_on_the_guest": 0}, "lowest_empty_orbital": {"eV": 0.58, "percent_on_the_guest": 30}}, "+1": {"nearest_atoms_Å": {"Se": [1.9, 1.91, 1.91], "Pb": [3.49, 3.5, 3.56]}, "guest_off_its_site_Å": 1.27, "largest_move_of_a_host_atom_Å": 0.71, "the_cell's_moment_μB": 1, "moment_on_the_guest_μB": 0.34, "highest_filled_orbital": {"eV": 0.23, "percent_on_the_guest": 30}, "lowest_empty_orbital": {"eV": 0.8, "percent_on_the_guest": 5}}}}, "HSE06": {"moments_and_shares": "Hirshfeld's and Voronoi's, in our DFT code", "nearest_atoms_of_the_replaced_atom_Å": {"Se": [3.07, 3.07, 3.07, 3.07, 3.07, 3.07]}, "by_charge": {"+2": {"nearest_atoms_Å": {"Se": [1.85, 1.86, 1.86], "Pb": [3.45, 3.45, 3.5]}, "guest_off_its_site_Å": 1.44, "largest_move_of_a_host_atom_Å": 0.73, "the_cell's_moment_μB": 0, "highest_filled_orbital": {"eV": -0.46, "percent_on_the_guest": 0}, "lowest_empty_orbital": {"eV": 0.91, "percent_on_the_guest": 19}}, "+1": {"nearest_atoms_Å": {"Se": [1.89, 1.9, 1.9], "Pb": [3.51, 3.51, 3.56]}, "guest_off_its_site_Å": 1.26, "largest_move_of_a_host_atom_Å": 0.72, "the_cell's_moment_μB": 1, "moment_on_the_guest_μB": 0.45, "highest_filled_orbital": {"eV": 0.22, "percent_on_the_guest": 25}, "lowest_empty_orbital": {"eV": 1.05, "percent_on_the_guest": 2}}}}, "DD-RSH-CAM": {"moments_and_shares": "Hirshfeld's and Voronoi's, in our DFT code", "nearest_atoms_of_the_replaced_atom_Å": {"Se": [3.07, 3.07, 3.07, 3.07, 3.07, 3.07]}, "by_charge": {"+2": {"nearest_atoms_Å": {"Se": [1.85, 1.86, 1.86], "Pb": [3.45, 3.45, 3.49]}, "guest_off_its_site_Å": 1.44, "largest_move_of_a_host_atom_Å": 0.73, "the_cell's_moment_μB": 0, "highest_filled_orbital": {"eV": -0.5, "percent_on_the_guest": 0}, "lowest_empty_orbital": {"eV": 0.73, "percent_on_the_guest": 17}}, "+1": {"nearest_atoms_Å": {"Se": [1.89, 1.9, 1.91], "Pb": [3.53, 3.53, 3.57]}, "guest_off_its_site_Å": 1.24, "largest_move_of_a_host_atom_Å": 0.72, "the_cell's_moment_μB": 1, "moment_on_the_guest_μB": 0.44, "highest_filled_orbital": {"eV": 0.08, "percent_on_the_guest": 22}, "lowest_empty_orbital": {"eV": 0.85, "percent_on_the_guest": 3}}}}}, "structure": {"host": {"relaxed_in": "r²SCAN+rVV10", "relaxed_by": "our DFT code", "cell": {"a": 6.141}, "sites": [["Pb", "4a", 0, 0, 0], ["Se", "4b", 0.5, 0.5, 0.5]], "starting_structure": "a measured one from the Crystallography Open Database"}, "defect_in_r²SCAN+rVV10": {"supercell_vectors_Å": [[9.211, 0.0, -9.211], [0.0, 9.211, -9.211], [9.211, 9.211, 0.0]], "the_16_nearest_atoms_from_the_guest_by_charge_Å": {"+2": [["Se", -0.76, 1.52, -0.77], ["Se", 1.58, -0.71, -0.72], ["Se", -0.72, -0.71, 1.58], ["Pb", -0.8, 2.36, 2.38], ["Pb", 2.38, 2.37, -0.81], ["Pb", 2.41, -0.86, 2.4], ["Se", 2.23, 2.24, 2.22], ["Se", -0.83, -0.85, -3.99], ["Se", -3.99, -0.85, -0.83], ["Se", -0.86, -4.05, -0.86], ["Pb", -3.97, 2.2, -0.78], ["Pb", -3.93, -0.82, 2.26], ["Pb", -0.77, 2.19, -3.98], ["Pb", 2.26, -0.82, -3.94], ["Pb", -0.75, -3.98, 2.24], ["Pb", 2.25, -3.97, -0.75]], "+1": [["Se", -0.69, 1.63, -0.69], ["Se", -0.65, -0.63, 1.68], ["Se", 1.68, -0.63, -0.65], ["Pb", -0.68, 2.42, 2.42], ["Pb", 2.43, 2.42, -0.69], ["Pb", 2.47, -0.72, 2.46], ["Se", 2.32, 2.35, 2.32], ["Se", -0.74, -0.75, -3.95], ["Se", -3.95, -0.75, -0.74], ["Se", -0.79, -3.95, -0.79], ["Pb", -3.81, 2.28, -0.68], ["Pb", -3.77, -0.71, 2.34], ["Pb", -0.67, 2.28, -3.82], ["Pb", 2.35, -0.71, -3.78], ["Pb", 2.32, -3.81, -0.65], ["Pb", -0.65, -3.82, 2.31]]}}}, "notes": {"on all the methods": ["Charges from +2 to −2 were calculated, in a supercell of 54 atoms whose images lie 13.0 Å apart. There, at one mean-value k-point, away from Γ, VASP relaxed 54 defect structures with PBEsol, and then, with r²SCAN+rVV10, the best at each charge that the defect held. A relaxation stops, often at its first step in the second functional, once it is predicted to gain under 4 meV more in the first or 8 meV in the second (16 after its first step), and that gain is counted. One that runs out of steps may have up to 50 meV left. The size correction (after Kumagai and Oba) uses a static permittivity of over 200. Of the structures in PBEsol, 36 began from random distortions, at charges of +2, +1 and 0, and seven of these came to no usable end. Where PBEsol left other forms near the best there, the lowest few were relaxed in r²SCAN+rVV10 too. That stage, with its finds carried to nearby charges, lowered the first supercell's own state by 0.20 eV at 0. Since the first supercell's size can decide between close structures, one more of them, at a charge of +1, was relaxed in r²SCAN+rVV10 in a larger one too. No clearly lower state came of that.", "No sure result came of the search for a distortion that traps a hole at a charge of 0, so a lower state at a charge of +1 may have been missed.", "An electron that might trap itself beside it wasn't sought.", "Only the nearest neighbours are listed, so longer bonds may be left out.", "Every value leaves out spin–orbit coupling, which in r²SCAN+rVV10 narrows the host's gap by 0.54 eV (95%).", "The host was relaxed with its symmetry kept. On a coarser k-mesh that both codes took, VASP's gap with the supercell's PAW files differs from our DFT code's in HSE06 by +0.020 eV (+2.7%), and in DD-RSH-CAM by +0.061 eV (+11.4%). The conduction-band bottom is set by our DFT code's gap, so depths below it from VASP's cells would change by as much against VASP's own.", "DD-RSH-CAM's share of exact exchange comes from the electronic permittivity in r²SCAN, and wasn't made self-consistent. Fitted to the screening in the random-phase approximation on r²SCAN's bands, its inverse range is 1.19 Å⁻¹.", "Spin–orbit coupling closes the host's gap in r²SCAN, or nearly does, and may invert its bands, so that gap's change may understate how far the edges move.", "The search can still miss a lower structure. In 91 settled defects of a random sample, twelve further random starting structures at each charge that they held lowered the least energy at some Fermi level by over 0.1 eV in 11, in r²SCAN's first supercell. The median of those falls was 0.4 eV (17% of the gap), and the largest 1.9 eV. Counting unstable charges too, 27 of 424 states fell by over 0.1 eV. This record's values include no such further random structures.", "At a charge of 0, the stage with random starts replaced the search's earlier state, for a gain of under 0.5 eV. That earlier state didn't go on to any larger supercell or hybrid, where it could be the lower. ", "To scale any error here, 0.1 eV is 14% of this crystal's gap in HSE06. The tests and other runs of ours that the methods' notes cite mostly used earlier builds of the programs."], "on r²SCAN+rVV10": ["Aligned by the mean electrostatic potential, HSE06's valence-band top lies 0.12 eV below r²SCAN+rVV10's, and its conduction-band bottom 0.03 eV above r²SCAN+rVV10's, whose gap is 0.57 eV with the supercell's settings. Unless it is said below, a deep level stays put while those edges move, so its depth changes by that edge's shift.", "With r²SCAN+rVV10, VASP also relaxed the states that are stable or nearly so in a larger supercell, of 128 atoms whose images lie 17.4 Å apart, and corrected them likewise. That changed their energies by +0.29 eV at +2, +0.31 eV at +1 and +0.35 eV at 0. In that cell they and the perfect crystal were last relaxed with four k-points in place of one, which by itself changed their energies by up to 0.02 eV. The results include those changes, while the structures and the relaxation that follows a capture are the first cell's. Any other charge takes the change of the nearest one that was repeated. Counting from the valence-band top, the first cell alone gave (+2/+1) at 0.50 eV; (+1/0) not settled. A still larger cell might move the formation energy by up to as much again, either way.", "The level (+1/0) isn't given: a further electron may well be held like the one before it, but this method can't show how deeply. It isn't known whether the defect can turn negative.", "At a charge of +1, with one unpaired electron and 66% of the atoms' spin on one C, it has 3 Se at 1.91 Å, where Pb had 6 Se at 3.07 Å (of which 3 Se are now 4.09 Å away), and lies 1.3 Å off the site, and 3 Se atoms have moved 0.7 Å towards the defect's site. At a charge of +2, it has 3 Se at 1.87 Å, where Pb had 6 Se at 3.07 Å (of which 3 Se are now 4.16 to 4.23 Å away), and lies 1.4 Å off the site, and 3 Se atoms have moved 0.7 Å towards the defect's site.", "At a charge of 0 it or the atoms near it can rearrange, but the best such structure that was found misses being stable by 0.16 eV where it comes nearest: it has 3 Se at 2.02 to 2.06 Å, where Pb had 6 Se at 3.07 Å (of which 3 Se are now 3.77 Å away), and lies 0.8 Å off the site.", "At a charge of +1 the defect can capture a hole from the valence-band top, which frees 0.53 eV. The atoms then move, by 3.7 amu^½ Å in mass-weighted distance, and give 0.29 eV to phonons, so the emission peaks at 0.24 eV. Of that relaxation, 0.09 eV is the correction for the cell's size, mostly for the ions' polarisation beyond it. The motion and its forces are only those within the cell. By the forces that set off that motion, the phonons' mean energy is 29 meV, and so the Huang–Rhys factor is 9.8. That makes the band 0.22 eV wide at half its height in the cold, and 0.30 eV at 300 K. The two states' parabolas cross 0.05 eV up, which is the classical barrier to capture without light. Any error in HSE06's gap passes into these energies. Stiff modes rule the phonons' mean energy, so the Huang–Rhys factor is a lower bound. By these energies so much of what the capture frees goes to phonons that it would hardly give light, so its peak and width are only for information. In our tests of an earlier version of this method in GaN, emission peaks were 0.15 to 0.9 eV too low, or 4 to 26% of its gap.", "These further numbers aren't settled. By r²SCAN+rVV10's own states, at +2, +1 and 0, (+1/0) lies 0.16 eV inside the conduction band.", "These numbers aren't settled, and are only for information. With the Fermi level at the valence-band top, the formation energy came out at 4.68 eV or less at a charge of 0. A bound isn't a run's energy, but that of the next charge with a weakly bound carrier added.", "The chemical potentials rest on energies at 0 K in r²SCAN+rVV10, by our DFT code, of the elements, the host and any competing phases, each relaxed within its symmetry and searched for lower magnetic states in small cells. Those phases were picked from lists of known and predicted crystals by earlier calculations and learned potentials' estimates, so one may have been missed. Unmeasured cells that seem to be only the host with a little of the guest weren't counted."], "on HSE06": ["Our DFT code then relaxed the perfect cell and four of the defect's structures in HSE06, on the same lattice but without dispersion forces. The perfect cell's atoms hardly moved. The valence-band top is the perfect cell's highest level, moved by HSE06's step from its k-point to the true top, and the gap of 0.7 eV is HSE06's by our DFT code.", "At each structure's end our DFT code searched for a lower electronic state, with the net spin free. The atoms were held in that search, so it can miss a state that is lower only once they have moved. For the states that count it found none more than 0.03 eV lower.", "With r²SCAN+rVV10, VASP also relaxed the states that are stable or nearly so in a larger supercell, of 128 atoms whose images lie 17.4 Å apart, and corrected them likewise. That changed their energies by +0.29 eV at +2, +0.31 eV at +1 and +0.35 eV at 0. In that cell they and the perfect crystal were last relaxed with four k-points in place of one, which by itself changed their energies by up to 0.02 eV. HSE06 wasn't run in that cell, and its energies at those charges are given the same changes. Any other charge takes the change of the nearest one that was repeated.", "As the Fermi level rises through the gap, the defect's charge goes from +2 to +1, then 0. (+2/+1) lies 0.58 eV above the valence-band top and 0.14 eV below the conduction-band bottom. (+1/0) isn't settled: at a charge of 0, a further electron may well be held like the one before it, but this method can't show by how much. It isn't known whether the defect can turn negative.", "Counting from the valence-band top, the study from r²SCAN+rVV10's energies, in the same gap, has (+2/+1) at 0.53 eV; (+1/0) not settled.", "At a charge of +1, with one unpaired electron and 45% of the atoms' spin on one C, it has 3 Se at 1.90 Å, where Pb had 6 Se at 3.07 Å (of which 3 Se are now 4.12 Å away), and lies 1.3 Å off the site, and 3 Se atoms have moved 0.7 Å towards the defect's site. At a charge of +2, it has 3 Se at 1.86 Å, where Pb had 6 Se at 3.07 Å (of which 3 Se are now 4.22 to 4.27 Å away), and lies 1.4 Å off the site, and 3 Se atoms have moved 0.7 Å towards the defect's site.", "At a charge of 0 it can rearrange, but the best such structure that was found misses being stable by 0.35 eV where it comes nearest: it has 3 Se at 2.01 to 2.05 Å, where Pb had 6 Se at 3.07 Å (of which 3 Se are now 3.78 Å away), and lies 0.8 Å off the site, and 3 Se atoms have moved 0.6 to 0.7 Å towards the defect's site.", "The defect's own relaxation in HSE06 gained 0.04 eV at +2, 0.04 eV at +1 and 0.03 eV at 0.", "These further numbers aren't settled. Another state at a charge of 0 isn't counted, since a carrier has a wide orbital, which in so small a cell gains too much by exchange with itself. If it is counted, then by HSE06's own states, at +2, +1 and 0, (+1/0) lies 0.29 eV inside the conduction band. The energy of so spread an electron depends on the cell. At its one k-point, the perfect crystal's lowest empty level lies 0.36 eV above the conduction-band bottom, and the electron gains up to 0.08 eV by exchange with itself."], "on DD-RSH-CAM": ["Our DFT code then relaxed the perfect cell and four of the defect's structures in DD-RSH-CAM, on the same lattice but without dispersion forces. The perfect cell's atoms hardly moved. The valence-band top is the perfect cell's highest level, moved by DD-RSH-CAM's step from its k-point to the true top, and the gap of 0.5 eV is DD-RSH-CAM's by our DFT code. DD-RSH-CAM's share of exact exchange falls from 100% at short range to 6% at long range, which is the inverse of the crystal's electronic permittivity, and is half way between at 0.4 Å.", "At each structure's end our DFT code searched for a lower electronic state, with the net spin free. The atoms were held in that search, so it can miss a state that is lower only once they have moved. For the states that count it found none more than 0.03 eV lower.", "With r²SCAN+rVV10, VASP also relaxed the states that are stable or nearly so in a larger supercell, of 128 atoms whose images lie 17.4 Å apart, and corrected them likewise. That changed their energies by +0.29 eV at +2, +0.31 eV at +1 and +0.35 eV at 0. In that cell they and the perfect crystal were last relaxed with four k-points in place of one, which by itself changed their energies by up to 0.02 eV. DD-RSH-CAM wasn't run in that cell, and its energies at those charges are given the same changes. Any other charge takes the change of the nearest one that was repeated.", "As the Fermi level rises through the gap, the defect's charge goes from +2 to +1, then 0. (+2/+1) lies 0.43 eV above the valence-band top and 0.10 eV below the conduction-band bottom. (+1/0) isn't settled: at a charge of 0, a further electron may well be held like the one before it, but this method can't show by how much. It isn't known whether the defect can turn negative.", "Counting from the valence-band top, the study from r²SCAN+rVV10's energies, in HSE06's gap of 0.7 eV, has (+2/+1) at 0.53 eV; (+1/0) not settled. That puts (+2/+1) 0.19 eV below HSE06's conduction-band bottom.", "At a charge of +1, with one unpaired electron and 43% of the atoms' spin on one C, it has 3 Se at 1.90 Å, where Pb had 6 Se at 3.07 Å (of which 3 Se are now 4.10 Å away), and lies 1.2 Å off the site, and 3 Se atoms have moved 0.7 Å towards the defect's site. At a charge of +2, it has 3 Se at 1.85 Å, where Pb had 6 Se at 3.07 Å (of which 3 Se are now 4.21 to 4.27 Å away), and lies 1.4 Å off the site, and 3 Se atoms have moved 0.7 Å towards the defect's site.", "At a charge of 0 it can rearrange, but the best such structure that was found misses being stable by 0.31 eV where it comes nearest: it has 3 Se at 2.01 to 2.05 Å, where Pb had 6 Se at 3.07 Å (of which 3 Se are now 3.79 Å away), and lies 0.8 Å off the site, and 3 Se atoms have moved 0.6 to 0.7 Å towards the defect's site.", "The defect's own relaxation in DD-RSH-CAM gained 0.02 eV at +2, 0.02 eV at +1 and 0.01 eV at 0.", "These further numbers aren't settled. Another state at a charge of 0 isn't counted, since a carrier has a wide orbital, which in so small a cell gains too much by exchange with itself. If it is counted, then by DD-RSH-CAM's own states, at +2, +1 and 0, (+1/0) lies 0.24 eV inside the conduction band. The energy of so spread an electron depends on the cell. At its one k-point, the perfect crystal's lowest empty level lies 0.36 eV above the conduction-band bottom, and the electron gains up to 0.10 eV by exchange with itself."]}, "run_times": ["HSE06 single point, with a search for lower states, in our DFT code (54 atoms): 526 s on 8 vCPUs (AMD EPYC).", "HSE06 relaxation, with a search for lower states, in our DFT code, 5 runs (54 atoms): 177 to 2,785 s each on 8 vCPUs (AMD EPYC, Intel Xeon).", "HSE06 band edges of the host in our DFT code (2 atoms): 6 s on 16 vCPUs (AMD EPYC).", "DD-RSH-CAM single point, with a search for lower states, in our DFT code (54 atoms): 968 s on 8 vCPUs (Intel Xeon).", "DD-RSH-CAM relaxation, with a search for lower states, in our DFT code, 5 runs (54 atoms): 617 to 1,976 s each on 8 vCPUs (AMD EPYC, Intel Xeon).", "DD-RSH-CAM band edges of the host in our DFT code (2 atoms): 7 s on 16 vCPUs (AMD EPYC).", "HSE06 single point of a reference in our DFT code, 2 runs (1 to 4 atoms): 16 to 17 s each on 8 vCPUs (AMD EPYC, Intel Xeon).", "r²SCAN+rVV10 single point, with a search for lower states, in our DFT code, 3 runs (54 atoms): 60 to 97 s each on 8 vCPUs (AMD EPYC, Intel Xeon).", "r²SCAN+rVV10 single point of a reference in our DFT code, 2 runs (1 to 4 atoms): 4 to 10 s each on 8 vCPUs (AMD EPYC, Intel Xeon).", "G₀W₀ of the host in our DFT code (2 atoms): 42 s on 16 vCPUs (Intel Xeon).", "G₀W₀ of a doped supercell in our DFT code (54 atoms): 105 s on 16 vCPUs (AMD EPYC)."]}